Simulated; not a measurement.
{"formula": "Li5Ni3Sn2O10", "space_group": "P-1", "property": "electric field gradients and quadrupole couplings", "method": {"name": "r²SCAN+U (U = 2.4 eV on Ni)", "program": "our DFT code", "known_error": "In our tests on 74 crystals, none a known magnet or with a U, 83 quadrupole couplings lay typically 10% from the measured ones, but small ones can be far off, and in four salts with nearly degenerate d orbitals Fe's Mössbauer splittings were mostly 1.6 to 3 times too large."}, "notes": ["The gradients are for atoms at rest. Vzz is the tensor's principal value of largest size. A coupling is the size of eQVzz/h, for the isotope's tabulated quadrupole moment Q (Stone, IAEA, INDC(NDS)-0833, 2021). A site's number counts its element's sites in the structure's order.", "Spin–orbit coupling is left out, which can move the gradients at and beside Sn. In our tests it moved some heavy elements' by next to nothing, and Bi's in Bi₂Se₃ by over half.", "The gradients are those of the magnetic state, whose order, uneven filling of the orbitals or slight distortion can give a site a gradient or an asymmetry that the structure's symmetry forbids. Where it makes a site's atoms differ, the largest is given. An NQR line leaves out the hyperfine field of that order, which would split it.", "The remaining notes are on the crystal's structure and ground state.", "In our tests on oxides of divalent Mn or Ni, the gap in r²SCAN with a U was mostly too narrow, by up to 1.8 eV.", "r²SCAN+U can choose the wrong magnetic order, or give one to a crystal that really has none."], "caution": "Some of these results are doubtful; see the notes after them.", "values": {"sites": {"Li1": {"Vzz_1e21_V_per_m2": 0.23, "asymmetry": 0.27, "Vzz_axis": "at 84° to its shortest bond (to O)", "isotope": "7Li", "quadrupole_coupling_size_MHz": 0.225, "highest_NQR_line_MHz": 0.114}, "Li2": {"Vzz_1e21_V_per_m2": 0.085, "asymmetry": 0.46, "Vzz_axis": "at 79° to its shortest bond (to O)", "isotope": "7Li", "quadrupole_coupling_size_MHz": 0.082, "highest_NQR_line_MHz": 0.042}, "Li3": {"Vzz_1e21_V_per_m2": -0.104, "asymmetry": 0.8, "Vzz_axis": "towards a neighbouring O", "isotope": "7Li", "quadrupole_coupling_size_MHz": 0.101, "highest_NQR_line_MHz": 0.055}, "Ni1": {"Vzz_1e21_V_per_m2": 3.16, "asymmetry": 0.44, "isotope": "61Ni", "quadrupole_coupling_size_MHz": 12.4, "highest_NQR_line_MHz": 6.4}, "Ni2": {"Vzz_1e21_V_per_m2": 3.63, "asymmetry": 0.61, "isotope": "61Ni", "quadrupole_coupling_size_MHz": 14.2, "highest_NQR_line_MHz": 7.53}, "Sn": {"Vzz_1e21_V_per_m2": -5.34, "asymmetry": 0.95}, "O1": {"Vzz_1e21_V_per_m2": -5.81, "asymmetry": 0.42, "isotope": "17O", "quadrupole_coupling_size_MHz": 3.6, "highest_NQR_line_MHz": 1.04}, "O2": {"Vzz_1e21_V_per_m2": 7.0, "asymmetry": 0.49, "isotope": "17O", "quadrupole_coupling_size_MHz": 4.33, "highest_NQR_line_MHz": 1.25}, "O3": {"Vzz_1e21_V_per_m2": 5.13, "asymmetry": 0.77, "isotope": "17O", "quadrupole_coupling_size_MHz": 3.18, "highest_NQR_line_MHz": 0.872}, "O4": {"Vzz_1e21_V_per_m2": -5.7, "asymmetry": 0.67, "isotope": "17O", "quadrupole_coupling_size_MHz": 3.53, "highest_NQR_line_MHz": 0.985}, "O5": {"Vzz_1e21_V_per_m2": 4.52, "asymmetry": 0.52, "isotope": "17O", "quadrupole_coupling_size_MHz": 2.8, "highest_NQR_line_MHz": 0.801}}}, "structure": {"cell": {"a": 5.149, "b": 5.156, "c": 7.907, "alpha": 108.06, "beta": 101.22, "gamma": 100.85}, "sites": [["Li", "1a", 0, 0, 0], ["Li", "2i", 0.0812, 0.2046, 0.703], ["Li", "2i", 0.2723, 0.5827, 0.0972], ["Ni", "1f", 0.5, 0, 0.5], ["Ni", "2i", 0.2005, 0.3968, 0.4001], ["Sn", "2i", 0.3949, 0.7921, 0.8011], ["O", "2i", 0.0428, 0.6039, 0.8377], ["O", "2i", 0.1713, 0.801, 0.5523], ["O", "2i", 0.2795, 0.0147, 0.2768], ["O", "2i", 0.3576, 0.1866, 0.955], ["O", "2i", 0.4471, 0.4088, 0.6451]], "relaxed_in": "r²SCAN+U (U = 2.4 eV on Ni)", "starting_structure": "a calculated one from the Alexandria database"}, "ground_state": {"method": "r²SCAN+U", "program": "our DFT code", "energy_above_hull_meV_per_atom": 20, "magnetic_order": "ferromagnetic", "kind_of_order_is_decided_in_this_method": false}, "notes_on_the_results": {"notes": ["The gradient at Ni1 and Ni2 is less sure than the known error says. In our repeats of gradients over 0.3 × 10²¹ V/m² that passed our other checks, our DFT code's and VASP's sizes differed by over a quarter at 17 of 48 sites of Ni and 12 of 44 of Ir, against 4% of all others.", "Where the asymmetry is near 1, Vzz's sign and axis say little.", "The remaining notes are on the crystal's structure and ground state.", "The magnetic order is undecided, since the lowest states are too close to rank with confidence.", "The gap depends on the order: in r²SCAN+U and on the same k-points, another state, with opposed spins and no net moment, has a gap that is 0.10 eV wider.", "The electrons with a U may settle in several states, and this is the lowest that a search found in this cell."]}, "run_times": {"this_property": ["Our DFT code, r²SCAN+U single point with electric field gradients (20 atoms, 240 k-points, spin-polarised): 49 s on 16 vCPUs (Intel Xeon)."]}}